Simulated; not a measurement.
{"formula": "MgRhBi2", "space_group": "P-3m1", "property": "optical response and colour of a metal", "method": {"name": "r²SCAN", "program": "dft", "known_error": "In our tests on 21 metals, its reflectance near 633 nm missed the measured one by 4 percentage points in the median, but by 19 to 28 in copper, TiN and AuAl₂, and in an earlier test by 38 in VN."}, "notes": ["The spectrum is that of independent particles, without local fields or spin–orbit coupling. The free electrons' damping isn't calculated, but taken as 0.1 eV. The transitions between bands are smeared by 0.1 eV, and their lifetimes, which would smooth peaks and dips, are left out.", "A reflectance is a flat surface's at normal incidence, and the colour is that of its mirror reflection in daylight. They and ε are means over polarisations. The film is free-standing and has that mean ε, and the sunlight is AM1.5G. The sphere is far smaller than the wavelength, and a value for a range is a mean over photon energy.", "The lowest plasmon is taken as the first energy at which ε₁ rises through zero with an ε₂ under 2, or under 5 if that zero is sharp. The strongest peak of energy loss can lie far higher. Over 8 eV ε₁ often grazes zero, so the plasmon can be many eV wide, and another zero could have counted. Its energy hasn't been tested against measurement."], "structure": {"cell": {"a": 4.469, "c": 5.54}, "sites": [["Mg", "1a", 0, 0, 0], ["Rh", "1b", 0, 0, 0.5], ["Bi", "2d", "1/3", "2/3", 0.2962]], "relaxed_in": "r²SCAN", "starting_structure": "a calculated one from the Alexandria database"}, "values": {"unscreened_plasma_energy_of_free_electrons_eV": 4.66, "least_unscreened_plasma_energy_over_polarisations_eV": 3.29, "polarisation_of_plasmon_and_onset": "across c", "lowest_plasmon_eV": 14.84, "interband_onset_eV": null, "reflectance_percent": {"450 nm": 54, "550 nm": 62, "633 nm": 65, "650 nm": 65}, "permittivity_at_633_nm": {"ε1": -8.7, "ε2": 24}, "interband_ε2": {"0.5 eV": 35, "0.75 eV": 28, "1 eV": 30, "1.25 eV": 33, "1.5 eV": 33, "2 eV": 22, "3 eV": 10, "5 eV": 7.3}, "plasmonic_quality_−ε1/ε2_at_633_nm": 0.37, "colour_CIELAB": {"L*": 83, "a*": 1, "b*": 7, "C*": 7}, "sunlight_absorbed_by_an_opaque_piece_percent": 39, "daylight_through_a_10_nm_film_percent": 24, "width_of_hyperbolic_range_eV": 0.0, "absorption_of_a_small_sphere_in_water_um2_per_um3": {"400 to 700 nm": 18, "700 to 1350 nm": 3.8}, "mean_interband_ε2_from_800_to_2500_nm": 31}, "ground_state": {"method": "r²SCAN", "program": "dft", "energy_above_hull_meV_per_atom": 11, "magnetic_order": "none"}, "notes_on_the_results": {"notes": ["The free electrons' plasma energy is 4.66 eV (5.2 across c and 3.3 along c). The plasmon is given for light polarised across c, where the crystal conducts best. With the transitions between bands, the lowest plasmon lies at 14.84 eV, where that polarisation's ε₁ rises through zero and ε₂, with the free electrons' part, is 0.67.", "Up to 8 eV, the mean ε₂ of the transitions between bands has local peaks of 35 at 0.5 eV and 33 at 1.4 eV. For light polarised across c, the ε₂ of the transitions between bands is already over 1 at 0.3 eV, the lowest energy that is looked at, so no onset is given. A clear window, in which it stays under 1 just above the plasmon, is looked for only where the plasmon lies under 5 eV.", "At 633 nm, by axis, ε is −13 + 23i across c and −0.23 + 25i along c. Depending on the polarisation, it reflects 68% across c and 58% along c, a contrast of 10 points.", "The absorption of a small sphere of it in water has no strong, clear peak between 0.5 and 5 eV, but rises to 71 μm² per μm³ by 5 eV. The sphere's plasmon needs ε₁ near −3.5 and a small ε₂.", "From 0.64 eV to 1.94 eV, ε₁ is negative for one polarisation and positive for another, and that is the widest of several such stretches. But to count as hyperbolic it has to be larger in size than ε₂ in both, and no such range is 0.05 eV wide. Within that stretch it comes nearest at 0.77 eV, where ε is −16 + 40i across c and 7.5 + 18i along c."]}, "run_times": {"this_property": ["r²SCAN single point with independent-particle optics (4 atoms, 800 k-points, 33 empty bands, k·p interpolation between the k-points): 6.9 min on 4 vCPUs (AMD EPYC)."]}}